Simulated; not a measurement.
{"formula": "NiSi3P2", "space_group": "P1", "property": "surface energy and work function", "of": {"face": "(-1 1 2)", "terminations": ["2 Si, with Si at 0.22 Å beneath it as cut", "SiP, with P at 0.17 Å beneath it as cut"]}, "method": {"name": "r²SCAN on a slab", "program": "dft", "known_error": "In our r²SCAN tests, work functions were 0.2 eV too low on average and up to 0.7 (37 faces of 16 crystals), and five elements' mean surface energies within 21% of measurement; compounds' are untested."}, "notes": ["The slab has no spin, so any moment that Ni would take up at the face is left out.", "The surface stress is rough: in our test on one face of a metal, it went from 0.8 to 1.9 N/m with the mesh and the thickness.", "The cut breaks 4.5 Ni–Si (2.28 to 2.32 Å), 4.5 Si–P (2.28 to 2.32 Å) and 1.5 Ni–P (2.27 Å) bonds per nm², for the two new faces together.", "The slab's two sides differ, so its energy and stress are their means, and any pair of numbers is in the order of the terminations.", "The slab is bare and stoichiometric. A learned potential (PET-OMat) chose its cut and starting positions, from which r²SCAN relaxed it, with its middle held. A reconstruction may have been missed, and no other thickness was tried."], "structure": {"cell": {"a": 4.709, "b": 5.372, "c": 7.864, "alpha": 92.11, "beta": 92.93, "gamma": 108.51}, "sites": [["Ni", "1a", 0, 0, 0], ["Ni", "1a", 0.1491, 0.2833, 0.4415], ["Si", "1a", 0.1958, 0.7326, 0.8462], ["Si", "1a", 0.3063, 0.0297, 0.2472], ["Si", "1a", 0.4903, 0.2982, 0.669], ["Si", "1a", 0.7238, 0.6192, 0.1101], ["Si", "1a", 0.8249, 0.2358, 0.1997], ["Si", "1a", 0.8297, 0.8963, 0.5126], ["P", "1a", 0.3292, 0.3876, 0.9261], ["P", "1a", 0.4324, 0.6653, 0.3302], ["P", "1a", 0.6549, 0.9761, 0.7687], ["P", "1a", 0.9509, 0.5442, 0.5979]], "relaxed_in": "r²SCAN", "starting_structure": "a calculated one from the Alexandria database", "slab": {"atoms": 48, "thickness_A": 11.4, "surface_cell": {"a": 5.91, "b": 11.33, "gamma": 98.7}}}, "values": {"mean_surface_energy_J_per_m2": 1.12, "work_function_eV": [4.82, 5.33], "mean_tensile_surface_stress_averaged_over_directions_N_per_m": 0.4, "outer_atoms_move_out_from_slab_middle_A": [{"Si": {"least": -0.41, "greatest": 0.31}}, {"Si": -0.74, "P": 0.17}]}, "ground_state": {"method": "r²SCAN", "program": "dft", "energy_above_hull_meV_per_atom": 53, "magnetic_order": "none"}, "run_times": {"this_property": ["The learned potential PET-OMat, first guess at the structure, which DFT may not use (12 atoms): 8 s on 4 vCPUs (AMD EPYC).", "The learned potential PET-OMat, screening and relaxations of candidate slabs, 3 runs (at most 112 atoms): from 1.9 min (1 face) to 9.8 min (18 faces) on 16 vCPUs (AMD EPYC), summing to 15 min.", "r²SCAN relaxation in a fixed cell, 4 runs (cell with vacuum): from 74 s (48 atoms, 21 k-points, 6 steps) to 6.8 min (96 atoms, 15 k-points, 7 steps) on 16 vCPUs (Intel Xeon), summing to 12 min.", "r²SCAN single point, 8 runs: from 72 s (12 atoms, 1,150 k-points) to 5.0 min (24 atoms, 672 k-points) on 16 vCPUs (Intel Xeon), summing to 19 min.", "Together these used 12 vCPU-hours.", "These runs were for 4 cuts of its faces together."]}}